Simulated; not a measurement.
{"formula": "Sc4CoNi2", "space_group": "R-3m", "property": "magnetocrystalline anisotropy and orbital moments", "method": {"name": "r²SCAN with spin–orbit coupling, in the projected form, by second variation, summed by tetrahedra", "program": "dft", "known_error": "On 20 ferromagnetic metals in our tests, given their measured structures and orders, it had the measured easy direction for 16 and the anisotropy constant within a factor of two for 10, but another order can reverse its sign. r²SCAN has no unique form for spins that can tilt. On 60 random magnets with small cells, in the DFT code but with smearing, older PAW data and coarser k-meshes, the spin–orbit part in its multicollinear form, which we trust less, differed from the projected form's by a median of 21%, and had the other sign for 6. In the projected form, second variation came within 10% of self-consistent runs for 56 of the 58 of those that had both."}, "notes": ["The anisotropy is for 0 K, and includes the dipolar energy. We haven't tested the orbital moments against measurements.", "An element's sites are numbered as they come in the structure.", "The remaining notes are on the crystal's structure and ground state.", "r²SCAN puts the magnetic metals Cr, Fe and Co too low in energy beside many of their compounds, so one that has been made can seem unstable, most of all where that element is among its competing phases.", "A non-collinear magnetic order, of which none was calculated, may be lower.", "r²SCAN can give a metal moments that are too large, or that the real one lacks, and can choose the wrong order."], "structure": {"cell": {"a": 4.41, "c": 21.684}, "sites": [["Sc", "6c", 0, 0, 0.1247], ["Sc", "6c", 0, 0, 0.3763], ["Co", "3a", 0, 0, 0], ["Ni", "6c", 0, 0, 0.254]], "relaxed_in": "r²SCAN", "starting_structure": "a calculated one from the Alexandria database"}, "values": {"anisotropy_constant_MJ_per_m3": 0.012, "anisotropy_energy_meV_per_magnetic_atom": 0.0094, "easy_axis": "[0.50 1 0.29]", "hard_axis": "[0.50 1 −0.11]", "direction_is_clear_of_the_k_point_error": true, "orbital_moments_μB": {"spins along [0.50 1 0.29]": {"Sc2": -0.002, "Co": 0.037, "Ni": 0.004}, "spins along a": {"Sc2": 0.001, "Co": 0.038, "Ni": 0.004}}}, "ground_state": {"method": "r²SCAN", "program": "dft", "energy_above_hull_meV_per_atom": 55, "magnetic_order": "antiferromagnetic"}, "notes_on_the_results": {"notes": ["In the calculated order, spins are opposed in 2/3 of the Co–Co pairs at 4.41 Å. The real crystal's pattern can be another.", "Spin–orbit coupling is added to the collinear state by second variation. In r²SCAN the spin moments within atomic spheres are Co ±1.06, Ni ±0.09 μB.", "The easiest direction is [0.50 1 0.29]. Spins along a cost 0.0094 meV per magnetic atom more, and along [0.50 1 −0.11], the hardest, 0.0342. The barrier between the first two is K = 0.0124 MJ/m³, to within about 0.0018 from the k-points and how they are summed. The order has less symmetry than the crystal, and this is for the domain whose spins are reversed by the shortest step along [110] and kept by that along a.", "In meV per magnetic atom, the energy along a less that along [0.50 1 0.29] is made of +0.0106 from spin–orbit coupling in second variation with smearing, −0.0001 from removing the smearing and −0.0011 from the dipolar fields between the atoms (without a sample's shape). Half the change in each element's spin–orbit energy is Sc −0.0008, Co +0.0073, Ni +0.0041. That splits what two elements cause together equally between them, and would add up to the first part if second order were exact.", "Orbital moments are means over a site's atoms, projected on orthogonalised (Löwdin) atomic orbitals, in second variation, and positive where parallel to the atom's spin.", "The dipolar part is summed over the spin density of the run without spin–orbit coupling. It leaves out each atom's field on itself, taking an atom to be all the points that lie nearest to it. With touching spheres as the atoms, it would be −0.0012 meV per magnetic atom, in place of −0.0011.", "In its projected form, r²SCAN sees the spin density only along the direction that is being tested, so a tilt of the spins away from that direction has no exchange field.", "The finest k-mesh has 1,200 points. The directions' energies are summed on it by tetrahedra, which have no smearing but converge more slowly with the k-mesh. The density, the spin and orbital moments and the elements' shares have a Gaussian smearing of 0.1 eV. The PAW data and the cutoff, of 561 eV, are the defaults of the DFT code."]}, "run_times": {"this_property": ["r²SCAN single point (14 atoms, 150 k-points, spin-polarised): 26 s on 8 vCPUs (Intel Xeon).", "NumPy and SciPy, dipolar sum over the spin density: 3 s on 8 vCPUs (Intel Xeon).", "r²SCAN single point with force-theorem magnetic anisotropy, continued from the converged state (14 atoms, 150 k-points, 1,200-point k-mesh for the non-self-consistent bands, spin-polarised): 6.5 min on 8 vCPUs (Intel Xeon).", "Together these used 56 vCPU-minutes."]}}